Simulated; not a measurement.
{"material": "amorphous SiO₂/largely crystalline HfO₂ with an oxide layer of 75% V and 25% Sc", "family": "dipole layers between amorphous silica and largely crystalline hafnia", "design": {"dopant": "V", "codopant": "Sc", "share": 25}, "added_cations_1e14_per_cm2": {"Sc": 1.81, "V": 5.44}, "method": "Learned potentials made this structure. NEP89 quenched the two films, and PET-MAD relaxed them, and then, with every mass set to 25 u, melted the middle of the stack at 5000 K, held it at 3200 K for 4.5 ps, cooled it to 1400 K in 9 ps and then to 100 K, and relaxed it. r²SCAN at 500 eV (PAW, Γ point, dipole correction) then relaxed it for up to 12 steps, towards 0.12 eV/Å. Atoms tagged 0 stayed where the potentials put them, and those tagged 2 moved as one body. The undoped stacks' and crystalline oxides' values were calculated beforehand in the DFT code, with the same PAW files. A threshold shift is the vacuum step of a blank, which is the same stack with a layer of HfO₂, less this stack's.", "check_against_measurements": "This method missed its check: for six elements, differences between mean shifts were 0.32 V off, where 0.25 was allowed and predicting no change gives 0.44. That supports a large change's direction, and not its size. The other quantities are unchecked. Measured with Sc alone, in other stacks: −0.05 V for a whole film of its oxide, with fixed charge taken out (Adachi et al., ECS Transactions 11(4), 157, 2007). No measured shift was compared for V.", "limits": "There is no silicon channel, gate metal or fixed charge, and the layer was put at the interface by hand. The potentials have no explicit long-range electrostatics. PET-MAD's energies favour large dipoles more than r²SCAN's do, so it probably exaggerates differences between layers. The slab's free faces can set its gap. The melt's height is fixed by an assumed volume for each oxide, which the added thickness mostly repeats.", "note": "This is one small glass. Its step scatters from glass to glass by 0.6 to 1.2 V, depending on the layer, so only the mean of many is a prediction. A state's shares are as the DFT code divides it among the atoms, and another division would give other shares.", "zero_of_the_shifts": "The blank only adds HfO₂ to HfO₂, which should shift nothing, yet its vacuum step lies 0.26 ± 0.05 V from that of the stack with no layer, for an unknown cause. So the zero of these shifts is unsure by about that much, and those from the blank were mostly more negative than the measured ones. This layer's mean shift is negative from the blank and positive from the stack with no layer, so the calculation doesn't show which way it moves a threshold.", "threshold_shift_of_all_cells_V": {"mean": -0.127, "standard_error": 0.072, "cells": 121, "mean_from_the_stack_with_no_layer": 0.141}, "r2SCAN": {"vacuum_step_hafnia_less_silica_eV": -0.8, "slab_gap_eV": 1.764, "highest_filled_state_shares": {"O": 0.95, "Si": 0.0, "Hf": 0.05, "V": 0.0, "Sc": 0.0}, "lowest_empty_state_shares": {"O": 0.26, "Si": 0.0, "Hf": 0.02, "V": 0.71, "Sc": 0.01}, "threshold_shift_V": -0.345, "largest_force_left_eV_per_angstrom": 0.323, "dopants": {"Sc": {"effective_coordination_number": 5.48, "oxygen_bond_angstrom": 2.086, "share_of_its_oxygens_on_Si": 0.08, "share_of_its_oxygens_on_Hf": 0.58}, "V": {"effective_coordination_number": 3.75, "oxygen_bond_angstrom": 1.723, "share_of_its_oxygens_on_Si": 0.14, "share_of_its_oxygens_on_Hf": 0.5}}, "Si_O_Si_bridges": 46, "oxygens_on_one_Si": 4, "O_O_bonds": 0}, "structure_from_the_learned_potentials": {"cell_angstrom": [10.5, 10.5, 30.0], "elements": "O O O O O O O O O Si O O Si Si O Si Si Si O O O O O O O Si O O O O O Si O O O O O O O O O O Si Si Si O Si O O O Si O O O Si Si O O Si Si Si O Si O Si Si O O Si O Si Si O Hf O O Hf Hf Hf O O Hf Hf O O O O Hf O O O O Hf Hf Hf Hf Hf O O O O Hf Hf O O O Hf O Hf O O O Hf Hf O O Hf O O Hf O Hf O O O Hf Hf O O O O O O Hf O O O O O O O O O O O O O V O O O O V O V O V O Sc O O O O O O O Sc V O V", "tags": "01101110110101000101001000100111001000011100110111111101000100000100111121112212122111121122111111222112222212221121222222121221111122122212111111111111111111111111111111", "positions_angstrom": [[2.528, 2.356, 8.035], [2.798, 7.951, 11.349], [9.358, 0.537, 10.626], [9.384, 2.866, 5.762], [2.761, 3.762, 11.689], [0.209, 4.2, 12.0], [9.874, 9.281, 13.297], [5.701, 1.542, 8.42], [4.784, 2.218, 10.971], [1.677, 7.776, 10.199], [9.777, 0.232, 6.031], [0.912, 6.451, 10.683], [1.121, 2.605, 8.809], [2.622, 1.021, 13.39], [4.651, 5.591, 5.492], [5.046, 5.304, 8.646], [5.757, 1.38, 6.807], [9.833, 9.624, 10.04], [10.267, 6.33, 7.847], [8.736, 1.313, 12.95], [6.161, 8.542, 8.149], [0.676, 4.146, 8.652], [4.997, 8.837, 12.594], [8.3, 8.687, 6.48], [2.06, 7.514, 8.633], [2.782, 2.344, 6.416], [2.987, 10.477, 12.178], [6.246, 7.569, 5.706], [6.214, 5.723, 7.614], [9.076, 8.474, 10.922], [0.885, 9.205, 10.201], [10.225, 5.613, 11.37], [2.756, 3.814, 5.728], [6.211, 10.37, 6.333], [7.315, 2.155, 10.561], [10.495, 1.789, 7.967], [9.468, 9.701, 8.486], [2.093, 6.323, 6.323], [4.251, 1.66, 6.194], [4.459, 9.323, 10.065], [1.128, 2.227, 10.357], [6.557, 7.954, 10.685], [6.706, 8.83, 6.652], [8.045, 3.649, 6.348], [3.773, 9.217, 11.572], [7.499, 5.112, 13.38], [3.29, 5.213, 6.311], [7.54, 8.107, 13.091], [1.318, 1.913, 12.917], [4.727, 6.661, 9.473], [4.166, 3.12, 12.175], [5.664, 4.04, 9.452], [3.868, 2.115, 13.43], [9.655, 6.568, 12.568], [1.117, 7.121, 7.361], [8.079, 1.032, 11.486], [1.428, 1.684, 5.767], [7.371, 4.934, 5.52], [9.78, 4.975, 8.614], [1.307, 3.037, 11.752], [6.162, 5.963, 6.009], [6.855, 2.518, 6.372], [9.676, 9.382, 6.915], [8.59, 4.231, 7.788], [10.389, 1.69, 6.335], [5.449, 8.121, 9.521], [3.717, 4.89, 7.841], [0.492, 8.458, 6.67], [6.51, 8.847, 12.021], [9.229, 5.266, 10.12], [5.888, 2.458, 9.791], [9.118, 8.089, 12.498], [3.477, 8.984, 24.508], [1.826, 0.705, 16.752], [4.146, 4.233, 16.207], [5.694, 5.38, 18.479], [1.728, 2.583, 24.078], [1.729, 7.832, 24.075], [1.695, 4.932, 20.144], [6.98, 6.543, 24.444], [2.742, 1.277, 18.42], [3.477, 5.168, 22.977], [5.228, 7.831, 24.076], [3.536, 5.269, 20.887], [6.279, 3.248, 14.857], [6.13, 2.901, 17.439], [7.114, 5.398, 20.68], [10.482, 10.418, 22.977], [6.247, 7.955, 20.179], [2.362, 4.636, 18.336], [10.476, 3.734, 24.501], [5.227, 9.298, 22.688], [1.74, 1.138, 20.144], [5.221, 1.026, 20.225], [5.168, 6.331, 20.247], [7.015, 9.032, 18.752], [7.22, 3.93, 18.983], [5.708, 8.076, 17.214], [10.479, 6.544, 24.444], [3.48, 1.294, 24.45], [1.729, 4.047, 22.686], [9.751, 9.636, 17.664], [4.646, 6.317, 17.04], [8.731, 9.302, 22.684], [1.731, 1.321, 22.496], [8.732, 6.573, 22.49], [8.728, 2.581, 24.071], [10.479, 8.985, 24.502], [8.74, 1.12, 20.366], [6.976, 3.732, 24.497], [5.225, 1.319, 22.49], [6.98, 1.292, 24.441], [8.922, 6.548, 20.335], [1.975, 7.687, 18.051], [5.228, 6.57, 22.492], [3.465, 0.288, 20.849], [5.227, 2.582, 24.071], [8.728, 4.05, 22.683], [8.734, 1.322, 22.488], [10.478, 5.167, 22.976], [1.731, 6.569, 22.492], [6.979, 10.416, 22.975], [10.494, 0.252, 20.745], [3.478, 3.735, 24.504], [5.807, 2.811, 19.938], [6.978, 5.167, 22.976], [3.478, 10.417, 22.981], [10.29, 5.232, 20.913], [2.71, 6.554, 16.462], [5.729, 6.245, 15.167], [0.972, 6.763, 19.402], [5.475, 9.568, 15.285], [1.731, 9.296, 22.684], [8.73, 7.834, 24.072], [6.946, 0.134, 20.796], [3.478, 6.542, 24.448], [10.479, 1.293, 24.448], [5.226, 4.048, 22.681], [8.923, 8.341, 19.456], [6.979, 8.983, 24.501], [5.503, 10.443, 18.41], [1.191, 9.57, 18.245], [10.486, 7.508, 17.045], [3.81, 7.172, 18.828], [3.249, 9.352, 16.85], [10.358, 10.2, 15.781], [5.034, 4.384, 12.723], [5.16, 2.833, 16.15], [7.909, 10.082, 14.807], [1.376, 2.643, 16.207], [1.306, 2.976, 20.217], [10.454, 1.295, 17.74], [6.122, 4.839, 14.052], [8.295, 0.21, 18.611], [9.466, 6.118, 16.918], [6.971, 10.358, 11.725], [9.961, 2.696, 16.678], [8.608, 5.71, 18.453], [6.979, 8.089, 15.458], [8.591, 3.275, 17.453], [8.592, 2.974, 20.025], [9.376, 1.972, 15.318], [2.336, 0.369, 14.794], [10.452, 4.74, 16.466], [4.391, 1.256, 16.275], [8.067, 8.705, 16.993], [2.05, 4.513, 16.526], [4.774, 10.005, 16.716], [8.366, 6.407, 15.736], [9.303, 0.198, 14.336]]}, "structure_after_r2SCAN": {"cell_angstrom": [10.5, 10.5, 30.0], "elements": "O O O O O O O O O Si O O Si Si O Si Si Si O O O O O O O Si O O O O O Si O O O O O O O O O O Si Si Si O Si O O O Si O O O Si Si O O Si Si Si O Si O Si Si O O Si O Si Si O Hf O O Hf Hf Hf O O Hf Hf O O O O Hf O O O O Hf Hf Hf Hf Hf O O O O Hf Hf O O O Hf O Hf O O O Hf Hf O O Hf O O Hf O Hf O O O Hf Hf O O O O O O Hf O O O O O O O O O O O O O V O O O O V O V O V O Sc O O O O O O O Sc V O V", "tags": "01101110110101000101001000100111001000011100110111111101000100000100111121112212122111121122111111222112222212221121222222121221111122122212111111111111111111111111111111", "positions_angstrom": [[2.528, 2.356, 8.035], [2.785, 7.941, 11.334], [9.341, 0.519, 10.634], [9.384, 2.866, 5.762], [2.721, 3.737, 11.652], [0.188, 4.178, 11.988], [9.894, 9.221, 13.253], [5.701, 1.542, 8.42], [4.742, 2.169, 10.913], [1.66, 7.756, 10.196], [9.777, 0.232, 6.031], [0.914, 6.417, 10.671], [1.121, 2.605, 8.809], [2.595, 0.993, 13.323], [4.651, 5.591, 5.492], [5.046, 5.304, 8.646], [5.757, 1.38, 6.807], [9.823, 9.616, 10.038], [10.267, 6.33, 7.847], [8.761, 1.275, 12.979], [6.161, 8.542, 8.149], [0.676, 4.146, 8.652], [4.97, 8.832, 12.525], [8.3, 8.687, 6.48], [2.06, 7.514, 8.633], [2.782, 2.344, 6.416], [2.969, 10.494, 12.085], [6.246, 7.569, 5.706], [6.214, 5.723, 7.614], [9.055, 8.442, 10.876], [0.869, 9.185, 10.21], [10.214, 5.592, 11.358], [2.756, 3.814, 5.728], [6.211, 10.37, 6.333], [7.3, 2.148, 10.599], [10.495, 1.789, 7.967], [9.468, 9.701, 8.486], [2.093, 6.323, 6.323], [4.251, 1.66, 6.194], [4.427, 9.315, 10.011], [1.1, 2.194, 10.344], [6.545, 7.959, 10.66], [6.706, 8.83, 6.652], [8.045, 3.649, 6.348], [3.752, 9.217, 11.516], [7.592, 4.907, 13.033], [3.29, 5.213, 6.311], [7.538, 8.068, 13.03], [1.29, 1.897, 12.896], [4.717, 6.656, 9.469], [4.13, 3.084, 12.101], [5.66, 4.035, 9.453], [3.837, 2.101, 13.383], [9.665, 6.551, 12.551], [1.117, 7.121, 7.361], [8.084, 1.025, 11.526], [1.428, 1.684, 5.767], [7.371, 4.934, 5.52], [9.78, 4.975, 8.614], [1.271, 3.011, 11.73], [6.162, 5.963, 6.009], [6.855, 2.518, 6.372], [9.676, 9.382, 6.915], [8.59, 4.231, 7.788], [10.389, 1.69, 6.335], [5.433, 8.116, 9.504], [3.717, 4.89, 7.841], [0.492, 8.458, 6.67], [6.492, 8.847, 11.998], [9.216, 5.26, 10.112], [5.892, 2.452, 9.79], [9.118, 8.062, 12.446], [3.193, 8.669, 24.228], [1.987, 0.47, 16.704], [4.14, 3.953, 16.067], [5.568, 5.041, 18.234], [1.444, 2.268, 23.798], [1.445, 7.517, 23.796], [1.427, 4.922, 19.996], [6.696, 6.228, 24.165], [3.042, 0.996, 18.377], [3.193, 4.853, 22.698], [4.944, 7.516, 23.797], [3.358, 4.986, 20.587], [6.302, 3.071, 14.536], [6.244, 2.664, 17.07], [6.837, 4.965, 20.462], [10.198, 10.103, 22.697], [6.532, 7.402, 19.869], [1.808, 5.054, 18.052], [10.192, 3.419, 24.222], [4.943, 8.983, 22.409], [1.5, 0.966, 19.896], [4.8, 0.706, 19.732], [5.009, 6.006, 19.987], [7.003, 8.806, 18.523], [7.072, 3.601, 18.808], [5.795, 7.886, 16.943], [10.195, 6.229, 24.164], [3.196, 0.979, 24.171], [1.445, 3.732, 22.406], [9.836, 9.366, 17.65], [4.761, 6.116, 16.739], [8.446, 8.987, 22.405], [1.446, 1.006, 22.216], [8.448, 6.258, 22.21], [8.444, 2.266, 23.791], [10.195, 8.67, 24.222], [8.428, 0.817, 20.142], [6.691, 3.417, 24.218], [4.941, 1.004, 22.21], [6.695, 0.977, 24.162], [8.49, 6.406, 20.114], [2.028, 7.331, 17.929], [4.944, 6.255, 22.213], [3.155, -0.045, 20.627], [4.942, 2.267, 23.792], [8.444, 3.736, 22.403], [8.45, 1.007, 22.209], [10.194, 4.852, 22.696], [1.447, 6.254, 22.213], [6.694, 10.101, 22.696], [10.241, 0.036, 20.456], [3.194, 3.42, 24.224], [5.645, 2.428, 19.567], [6.693, 4.852, 22.696], [3.194, 10.102, 22.702], [9.995, 5.115, 20.574], [2.906, 6.33, 16.138], [5.889, 6.035, 14.944], [1.266, 6.954, 19.614], [5.55, 9.267, 14.961], [1.447, 8.981, 22.404], [8.446, 7.519, 23.793], [6.633, -0.242, 20.417], [3.194, 6.228, 24.168], [10.195, 0.978, 24.168], [4.942, 3.734, 22.402], [8.935, 8.158, 19.287], [6.695, 8.668, 24.222], [5.468, 10.136, 18.076], [1.342, 9.314, 18.029], [10.547, 7.165, 17.01], [3.952, 7.005, 18.555], [3.305, 9.121, 16.51], [10.383, 10.0, 15.75], [5.024, 4.358, 12.555], [5.191, 2.606, 15.842], [7.941, 10.017, 14.807], [1.543, 2.486, 16.32], [1.331, 2.851, 19.843], [10.7, 1.045, 17.806], [6.241, 4.679, 13.792], [8.265, -0.006, 18.303], [9.449, 5.863, 16.727], [6.967, 10.352, 11.737], [10.129, 2.492, 16.723], [8.465, 5.531, 18.178], [7.136, 7.908, 15.281], [8.765, 3.005, 17.517], [8.39, 2.68, 19.922], [9.544, 1.791, 15.355], [2.289, 0.293, 14.692], [10.407, 4.473, 16.213], [4.463, 1.009, 16.003], [8.189, 8.435, 16.852], [2.023, 4.44, 16.257], [4.835, 9.729, 16.374], [8.502, 6.254, 15.438], [9.353, 0.098, 14.355]]}, "run_times": ["melt and quench of 2 cells with the learned potential PET-MAD, 64 runs (170 atoms): 3,135 to 6,532 s each on 4 vCPUs (AMD EPYC).", "r²SCAN relaxation, 127 runs (170 atoms): 95 to 1,466 s each on 16 vCPUs (AMD EPYC, Intel Xeon).", "HSE06 single point, 4 runs (170 atoms): 606 to 835 s each on 16 vCPUs (AMD EPYC)."]}